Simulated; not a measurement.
{"formula": "Mg2HfSnN4", "space_group": "P2/m", "property": "Bader charges", "method": {"name": "r²SCAN, with Bader's analysis of the density", "program": "our DFT code", "known_error": "In our tests on over 100 crystals, our DFT code's and VASP's mean charges of an element differed by 0.01 e in the median, and by about 0.3 e at most, in perchlorates, where our DFT code's match a calculation with all the electrons."}, "notes": ["Sites are numbered by element in the order of the structure's list, and are given only where an element's atoms differ by 0.05 e or more.", "A Bader charge is not an oxidation state: in a salt it's usually smaller, and in an alloy it also counts how the atoms share the space.", "Our own script averages the atoms' charges, and gives any maximum of the density on a bond between two like atoms of a non-metal or metalloid to those atoms.", "The values leave out spin–orbit coupling.", "The remaining notes are on the crystal's structure and ground state.", "The gap in r²SCAN is typically 20 to 30% too narrow, by our tests."], "structure": {"cell": {"a": 5.483, "b": 3.174, "c": 5.492, "beta": 109.88}, "sites": [["Mg", "1a", 0, 0, 0], ["Mg", "1e", 0.5, 0.5, 0], ["Hf", "1f", 0, 0.5, 0.5], ["Sn", "1g", 0.5, 0, 0.5], ["N", "2m", 0.2412, 0, 0.7411], ["N", "2n", 0.2554, 0.5, 0.2601]], "relaxed_in": "r²SCAN", "starting_structure": "a calculated one from the Alexandria database"}, "values": {"mean_charges_e": {"Mg": 1.72, "Hf": 2.42, "Sn": 2.11, "N": -1.99}, "charges_of_unlike_sites_e": {"N1": -2.02, "N2": -1.97}, "mean_basin_volumes_Å3": {"Mg": 4.9, "Hf": 10.1, "Sn": 10.9, "N": 14.8}}, "ground_state": {"method": "r²SCAN", "program": "our DFT code", "energy_above_hull_meV_per_atom": 82, "magnetic_order": "none"}, "run_times": {"this_property": ["Our DFT code, r²SCAN single point with Bader charges (8 atoms, 420 k-points): 17 s on 4 vCPUs (AMD EPYC)."]}}